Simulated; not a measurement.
{"material": "amorphous SiO₂/largely crystalline HfO₂ with an oxide layer of 50% Al and 50% Ca", "family": "dipole layers between amorphous silica and largely crystalline hafnia", "design": {"dopant": "Ca", "codopant": "Al", "share": 50}, "added_cations_1e14_per_cm2": {"Al": 3.63, "Ca": 3.63}, "method": "Learned potentials made this structure. NEP89 quenched the two films, and PET-MAD relaxed them, and then, with every mass set to 25 u, melted the middle of the stack at 5000 K, held it at 3200 K for 4.5 ps, cooled it to 1400 K in 9 ps and then to 100 K, and relaxed it. r²SCAN at 500 eV (PAW, Γ point, dipole correction) then relaxed it for up to 12 steps, towards 0.12 eV/Å. Atoms tagged 0 stayed where the potentials put them, and those tagged 2 moved as one body. The undoped stacks' and crystalline oxides' values were calculated beforehand in the DFT code, with the same PAW files. A threshold shift is the vacuum step of a blank, which is the same stack with a layer of HfO₂, less this stack's.", "check_against_measurements": "This method missed its check: for six elements, differences between mean shifts were 0.32 V off, where 0.25 was allowed and predicting no change gives 0.44. That supports a large change's direction, and not its size. The other quantities are unchecked. Measured with Al alone, in other stacks: +40 mV for each 10¹⁴/cm² (Suarez-Segovia et al., IEEE Electron Device Letters), and +0.12 V for 0.56 nm of its oxide (Zheng et al., IEEE Transactions on Electron Devices, 2022). No measured shift was compared for Ca.", "limits": "There is no silicon channel, gate metal or fixed charge, and the layer was put at the interface by hand. The potentials have no explicit long-range electrostatics. PET-MAD's energies favour large dipoles more than r²SCAN's do, so it probably exaggerates differences between layers. The slab's free faces can set its gap. The melt's height is fixed by an assumed volume for each oxide, which the added thickness mostly repeats.", "note": "This is one small glass. Its step scatters from glass to glass by 0.6 to 1.2 V, depending on the layer, so only the mean of many is a prediction. A state's shares are as the DFT code divides it among the atoms, and another division would give other shares.", "zero_of_the_shifts": "The blank only adds HfO₂ to HfO₂, which should shift nothing, yet its vacuum step lies 0.26 ± 0.05 V from that of the stack with no layer, for an unknown cause. So the zero of these shifts is unsure by about that much, and those from the blank were mostly more negative than the measured ones.", "threshold_shift_of_all_cells_V": {"mean": -0.407, "standard_error": 0.08, "cells": 128, "mean_from_the_stack_with_no_layer": -0.143}, "r2SCAN": {"vacuum_step_hafnia_less_silica_eV": -1.02, "slab_gap_eV": 4.047, "highest_filled_state_shares": {"O": 0.96, "Si": 0.0, "Hf": 0.04, "Al": 0.0, "Ca": 0.0}, "lowest_empty_state_shares": {"O": 0.55, "Si": 0.02, "Hf": 0.35, "Al": 0.02, "Ca": 0.07}, "threshold_shift_V": -0.903, "largest_force_left_eV_per_angstrom": 0.096, "dopants": {"Al": {"effective_coordination_number": 4.13, "oxygen_bond_angstrom": 1.781, "share_of_its_oxygens_on_Si": 0.47, "share_of_its_oxygens_on_Hf": 0.59}, "Ca": {"effective_coordination_number": 4.09, "oxygen_bond_angstrom": 2.298, "share_of_its_oxygens_on_Si": 0.5, "share_of_its_oxygens_on_Hf": 0.5}}, "Si_O_Si_bridges": 41, "oxygens_on_one_Si": 14, "O_O_bonds": 0}, "structure_from_the_learned_potentials": {"cell_angstrom": [10.5, 10.5, 29.0], "elements": "O O O O O Si O Si O O O O Si O Si O Si O Si O O O O Si O Si Si Si O Si O O O Si O Si Si O Si Si O O Si O O Si O Si O O O O O O O Si Si O O O O Si O O O O O O Si O O Si O O O O Hf O Hf Hf Hf Hf O O O O O O O Hf O O O O O O Hf O Hf Hf O O O O O O Hf O O O O Hf O Hf O O O Hf O Hf O O O O Hf O O O O O Hf Hf Hf O O Hf Hf O O Hf O Hf Hf Hf O Al Al O O Ca Ca O O Al O O Al Ca O O Ca O", "tags": "111010001010100110011111111010010001111111010010001100111010000001000010112111222221212221211121221211112122112121212222221122122212111112112112111111111111111111", "positions_angstrom": [[4.599, 2.095, 10.291], [2.496, 7.733, 10.15], [5.812, 5.986, 11.785], [7.817, 4.798, 8.236], [10.486, 3.885, 12.381], [1.522, 1.25, 6.485], [5.402, 3.393, 7.979], [4.64, 0.647, 6.616], [8.381, 2.959, 14.712], [2.52, 8.545, 5.665], [4.185, 4.771, 10.009], [1.077, 5.396, 6.966], [4.387, 0.577, 9.714], [9.558, 6.74, 8.197], [8.636, 4.002, 7.08], [9.628, 1.05, 9.784], [1.638, 6.985, 11.306], [3.071, 0.876, 6.371], [10.462, 2.067, 8.839], [6.896, 9.936, 13.09], [0.171, 7.701, 11.319], [7.438, 6.745, 9.726], [6.376, 3.626, 11.043], [0.23, 4.32, 10.847], [0.686, 2.39, 14.487], [9.396, 8.233, 12.131], [5.578, 9.441, 12.243], [1.106, 8.886, 6.382], [7.771, 5.886, 14.662], [4.436, 5.568, 5.984], [0.708, 10.421, 5.922], [0.655, 3.064, 9.945], [4.964, 9.688, 5.983], [10.241, 6.297, 6.778], [1.336, 2.779, 5.88], [9.136, 6.751, 14.636], [5.117, 4.614, 11.331], [9.052, 9.666, 11.481], [6.004, 2.041, 11.224], [8.764, 0.723, 11.122], [2.238, 6.918, 12.778], [9.408, 5.048, 10.309], [2.011, 4.146, 6.512], [9.642, 8.136, 13.771], [1.316, 8.785, 8.009], [4.153, 4.334, 8.464], [1.446, 7.686, 16.271], [5.995, 3.208, 6.455], [0.04, 7.7, 6.0], [4.352, 5.691, 7.605], [1.444, 5.397, 10.891], [5.962, 1.941, 12.888], [7.597, 3.036, 6.349], [9.241, 5.176, 6.11], [3.009, 10.242, 9.556], [1.998, 1.538, 14.941], [6.869, 7.026, 11.192], [9.753, 3.099, 7.821], [6.113, 8.405, 11.127], [5.626, 4.54, 5.59], [3.855, 8.33, 7.904], [4.02, 8.399, 6.274], [4.667, 7.1, 5.538], [5.421, 1.825, 5.851], [1.115, 1.322, 8.03], [5.081, 0.035, 11.111], [2.792, 3.655, 7.865], [5.012, 0.698, 8.201], [2.661, 8.774, 8.926], [3.067, 4.83, 5.47], [4.223, 4.082, 12.579], [8.626, 5.834, 9.166], [2.454, 2.079, 16.397], [5.883, 0.582, 19.899], [2.246, 2.061, 23.529], [2.432, 5.134, 15.47], [4.118, 10.019, 19.433], [5.376, 9.56, 17.788], [7.496, 8.459, 23.102], [2.244, 5.873, 22.006], [0.496, 8.46, 23.104], [0.496, 3.208, 23.104], [7.496, 6.986, 21.714], [9.289, 0.139, 19.878], [0.495, 9.71, 21.519], [9.665, 9.148, 17.82], [0.496, 1.737, 21.714], [5.747, 7.314, 23.528], [0.496, 4.46, 21.521], [5.641, 7.215, 18.594], [9.244, 9.753, 23.475], [4.457, 9.024, 13.24], [1.469, 2.937, 18.664], [7.555, 7.888, 18.569], [9.245, 2.061, 23.528], [9.221, 3.216, 19.149], [3.996, 8.459, 23.105], [7.495, 1.736, 21.714], [5.835, 1.111, 17.393], [5.745, 5.872, 22.006], [4.032, 6.383, 17.678], [7.852, 5.409, 17.434], [6.008, 5.634, 19.715], [9.286, 7.527, 16.066], [2.245, 7.312, 23.53], [2.688, 8.703, 18.872], [5.745, 0.623, 22.003], [9.246, 7.312, 23.529], [3.978, 1.279, 18.234], [2.078, 5.633, 19.793], [3.994, 4.458, 21.523], [9.3, 7.053, 18.079], [7.495, 9.71, 21.518], [10.496, 9.442, 16.015], [3.994, 9.709, 21.521], [6.611, 3.161, 17.645], [2.243, 9.754, 23.478], [2.245, 0.624, 22.004], [0.496, 6.987, 21.715], [9.246, 0.624, 22.003], [5.745, 2.063, 23.529], [5.745, 4.504, 23.48], [7.621, 0.52, 17.881], [5.484, 8.455, 20.017], [7.495, 3.208, 23.104], [3.996, 1.736, 21.715], [9.081, 0.161, 15.351], [3.995, 6.985, 21.718], [7.493, 4.46, 21.521], [2.242, 4.503, 23.481], [7.564, 4.349, 19.196], [9.246, 5.873, 22.005], [7.385, 9.762, 19.403], [0.902, 0.269, 17.596], [9.018, 1.492, 12.578], [0.554, 9.65, 19.37], [2.171, 6.931, 18.284], [9.245, 4.502, 23.477], [2.177, 0.477, 19.834], [7.544, 0.868, 14.216], [5.746, 9.754, 23.477], [0.444, 4.37, 19.411], [7.217, 4.267, 15.749], [3.996, 3.208, 23.105], [10.378, 5.703, 14.57], [0.999, 5.957, 15.875], [4.733, 2.86, 13.793], [3.223, 2.017, 13.986], [8.197, 7.148, 12.116], [2.826, 8.393, 14.332], [3.688, 4.06, 16.819], [1.6, 10.412, 14.956], [6.061, 1.175, 15.466], [9.8, 2.79, 13.551], [9.151, 5.705, 19.754], [0.395, 7.655, 19.212], [2.204, 1.465, 18.079], [2.077, 4.626, 13.329], [5.374, 3.869, 15.151], [7.284, 1.195, 10.679], [9.488, 1.562, 17.724], [0.465, 5.585, 17.575]]}, "structure_after_r2SCAN": {"cell_angstrom": [10.5, 10.5, 29.0], "elements": "O O O O O Si O Si O O O O Si O Si O Si O Si O O O O Si O Si Si Si O Si O O O Si O Si Si O Si Si O O Si O O Si O Si O O O O O O O Si Si O O O O Si O O O O O O Si O O Si O O O O Hf O Hf Hf Hf Hf O O O O O O O Hf O O O O O O Hf O Hf Hf O O O O O O Hf O O O O Hf O Hf O O O Hf O Hf O O O O Hf O O O O O Hf Hf Hf O O Hf Hf O O Hf O Hf Hf Hf O Al Al O O Ca Ca O O Al O O Al Ca O O Ca O", "tags": "111010001010100110011111111010010001111111010010001100111010000001000010112111222221212221211121221211112122112121212222221122122212111112112112111111111111111111", "positions_angstrom": [[4.508, 2.146, 10.243], [2.508, 7.736, 10.146], [5.819, 6.029, 11.754], [7.817, 4.798, 8.236], [10.491, 3.893, 12.362], [1.522, 1.25, 6.485], [5.402, 3.393, 7.979], [4.64, 0.647, 6.616], [8.298, 3.078, 14.656], [2.52, 8.545, 5.665], [4.163, 4.825, 9.99], [1.077, 5.396, 6.966], [4.35, 0.618, 9.689], [9.558, 6.74, 8.197], [8.636, 4.002, 7.08], [9.619, 1.069, 9.77], [1.606, 7.023, 11.29], [3.071, 0.876, 6.371], [10.462, 2.067, 8.839], [6.858, 9.98, 13.057], [0.153, 7.767, 11.242], [7.436, 6.767, 9.694], [6.332, 3.657, 10.975], [0.223, 4.336, 10.834], [0.578, 2.427, 14.511], [9.383, 8.31, 12.058], [5.558, 9.496, 12.187], [1.106, 8.886, 6.382], [7.648, 6.041, 14.552], [4.436, 5.568, 5.984], [0.708, 10.421, 5.922], [0.655, 3.082, 9.931], [4.964, 9.688, 5.983], [10.241, 6.297, 6.778], [1.336, 2.779, 5.88], [9.038, 6.867, 14.532], [5.105, 4.667, 11.3], [9.003, 9.734, 11.427], [5.942, 2.073, 11.155], [8.712, 0.79, 11.084], [2.177, 6.972, 12.773], [9.385, 5.055, 10.325], [2.011, 4.146, 6.512], [9.636, 8.242, 13.688], [1.316, 8.785, 8.009], [4.153, 4.334, 8.464], [1.346, 7.784, 16.128], [5.995, 3.208, 6.455], [0.04, 7.7, 6.0], [4.352, 5.691, 7.605], [1.417, 5.434, 10.878], [5.907, 1.998, 12.818], [7.597, 3.036, 6.349], [9.241, 5.176, 6.11], [3.0, 10.242, 9.56], [1.95, 1.61, 14.842], [6.85, 7.082, 11.145], [9.753, 3.099, 7.821], [6.073, 8.452, 11.067], [5.626, 4.54, 5.59], [3.855, 8.33, 7.904], [4.02, 8.399, 6.274], [4.667, 7.1, 5.538], [5.421, 1.825, 5.851], [1.115, 1.322, 8.03], [5.129, 0.136, 11.062], [2.792, 3.655, 7.865], [5.012, 0.698, 8.201], [2.661, 8.774, 8.926], [3.067, 4.83, 5.47], [4.212, 4.146, 12.539], [8.626, 5.834, 9.166], [2.506, 2.151, 16.261], [5.834, 0.734, 19.721], [2.181, 2.228, 23.353], [2.336, 5.204, 15.409], [4.047, 10.156, 19.266], [5.303, 9.728, 17.602], [7.43, 8.625, 22.926], [2.179, 6.039, 21.83], [0.43, 8.626, 22.928], [0.431, 3.375, 22.928], [7.431, 7.152, 21.538], [9.239, 0.329, 19.706], [0.43, 9.877, 21.344], [9.589, 9.309, 17.676], [0.431, 1.904, 21.538], [5.681, 7.48, 23.352], [0.431, 4.627, 21.345], [5.601, 7.389, 18.407], [9.178, 9.919, 23.299], [4.392, 9.108, 13.141], [1.343, 3.072, 18.446], [7.508, 8.072, 18.457], [9.179, 2.228, 23.352], [9.128, 3.394, 18.955], [3.931, 8.625, 22.929], [7.429, 1.902, 21.538], [5.749, 1.287, 17.285], [5.68, 6.039, 21.83], [3.964, 6.566, 17.505], [7.74, 5.587, 17.308], [5.928, 5.819, 19.564], [9.18, 7.666, 15.944], [2.18, 7.478, 23.354], [2.593, 8.87, 18.698], [5.679, 0.79, 21.827], [9.18, 7.478, 23.353], [3.92, 1.464, 18.165], [2.014, 5.77, 19.605], [3.928, 4.625, 21.347], [9.221, 7.21, 17.947], [7.43, 9.876, 21.342], [10.429, 9.562, 15.868], [3.928, 9.875, 21.345], [6.472, 3.351, 17.53], [2.178, 9.92, 23.302], [2.179, 0.79, 21.828], [0.43, 7.153, 21.539], [9.18, 0.79, 21.827], [5.68, 2.229, 23.353], [5.679, 4.671, 23.304], [7.562, 0.73, 17.712], [5.389, 8.606, 19.83], [7.43, 3.374, 22.928], [3.93, 1.903, 21.539], [9.002, 0.271, 15.225], [3.93, 7.151, 21.542], [7.428, 4.626, 21.345], [2.177, 4.67, 23.305], [7.468, 4.516, 19.068], [9.18, 6.039, 21.829], [7.365, 9.956, 19.226], [0.848, 0.408, 17.42], [8.944, 1.572, 12.533], [0.499, 9.796, 19.202], [2.102, 7.085, 18.116], [9.18, 4.668, 23.301], [2.098, 0.643, 19.661], [7.455, 0.97, 14.147], [5.68, 9.92, 23.301], [0.359, 4.518, 19.24], [7.119, 4.416, 15.648], [3.93, 3.374, 22.929], [10.246, 5.782, 14.487], [0.903, 6.048, 15.751], [4.683, 2.903, 13.75], [3.109, 2.136, 13.82], [8.179, 7.228, 12.064], [2.821, 8.45, 14.316], [3.645, 4.2, 16.785], [1.568, 10.484, 14.828], [5.933, 1.339, 15.34], [9.733, 2.855, 13.536], [9.079, 5.862, 19.606], [0.331, 7.805, 19.052], [2.144, 1.598, 17.943], [2.08, 4.657, 13.276], [5.287, 3.988, 15.064], [7.26, 1.28, 10.599], [9.464, 1.737, 17.557], [0.353, 5.72, 17.44]]}, "run_times": ["melt and quench of 2 cells with the learned potential PET-MAD, 64 runs (162 atoms): 1,917 to 4,628 s each on 4 vCPUs (AMD EPYC, Intel Xeon).", "r²SCAN relaxation, 128 runs (162 atoms): 103 to 1,247 s each on 16 vCPUs (AMD EPYC, Intel Xeon).", "HSE06 single point, 4 runs (162 atoms): 404 to 486 s each on 16 vCPUs (AMD EPYC)."]}